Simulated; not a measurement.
{"formula": "SbSI", "space_group": "Pnma", "property": "relaxed structure and ground state", "method": {"name": "rev-vdW-DF2", "program": "VASP 6.6.1", "in_general": "The crystal is relaxed with density functional theory in VASP, a plane-wave PAW code, using rev-vdW-DF2, a nonlocal van der Waals functional, with spin. DFT starts from a learned potential's guess (PET-MAD or PET-OMat) where that lies near the starting structure, and from the starting structure too where the guess goes far. A few collinear magnetic orders are tried wherever a moment survives, and the relaxation keeps the starting symmetry unless such an order lowers it. All this is at 0 K, for perfectly ordered crystals, without zero-point energy, spin–orbit coupling or a Hubbard U. VASP gives the energies, forces and stresses, and our own optimiser moves the atoms and the cell, with the stress corrected for the finite cutoff.", "caveats": ["Spin–orbit coupling, which is left out, may narrow this gap. In our tests on 207 iodides, pooled over methods from PBE and r²SCAN to hybrids and G₀W₀, it took 0.2 eV off the gap in the median, and up to 0.5."]}, "structure": {"cell": {"a": 8.543, "b": 4.089, "c": 10.272}, "sites": [["Sb", "4c", 0.1218, 0.25, 0.1235], ["S", "4c", 0.3425, 0.25, 0.4537], ["I", "4c", 0.0116, 0.25, 0.6725]], "relaxed_in": "rev-vdW-DF2", "starting_structure": "a measured one from the Crystallography Open Database", "before_relaxation": {"space_group": "Pnma", "cell": {"a": 8.52, "b": 4.1, "c": 10.13}, "sites": [["Sb", "4c", 0.1189, 0.25, 0.1243], ["S", "4c", 0.3404, 0.25, 0.4502], ["I", "4c", 0.008, 0.25, 0.6724]]}}, "values": {"volume_Å3_per_atom": 29.9, "density_g_per_cm3": 5.2, "formation_energy_eV_per_atom": -0.354, "band_gap_eV": 1.51, "least_direct_gap_eV": 1.58, "magnetic_order": "none"}, "measured": ["Measured at an unlisted temperature: a = 8.520 Å, b = 4.100 Å and c = 10.130 Å (Kikuchi et al., Journal of the Physical Society of Japan 23, 337, 1967; COD 1537520). The relaxed volume is 1.4% larger. In the measured cell, the relaxed fractional coordinates put every atom within 0.04 Å of its measured place."], "notes_on_the_results": {"notes": ["Relaxed SbSI: space group Pnma, 12 atoms in the primitive cell, 29.90 Å³ per atom, 5.20 g/cm³", "Neighbours: Sb has 3 S (1 at 2.51 and 2 at 2.70 Å) and 2 I at 3.14 Å. S has 3 Sb (1 at 2.51 and 2 at 2.70 Å). I has 2 Sb at 3.14 Å (81° apart). The shortest Sb–Sb distance is 3.87 Å.", "The strongest bonds, judged by their lengths, form chains, and the shortest contact between those is S–I at 3.61 Å.", "Formation energy: −0.354 eV per atom, from rhombohedral Sb (space group R-3m), orthorhombic S₈ (space group Fddd) and solid I₂ (space group Cmce).", "Magnetism: no moments survive from a start with parallel spins.", "Band gap (rev-vdW-DF2): 1.51 eV, indirect, from a point near k = (0.5, 0.14, 0) to a point near k = (0.33, 0, 0.44). The least direct gap is 1.58 eV, at a point near k = (0.26, 0, 0.39). Spin–orbit coupling, which is left out, may narrow this gap. In our tests on 207 iodides, pooled over methods from PBE and r²SCAN to hybrids and G₀W₀, it took 0.2 eV off the gap in the median, and up to 0.5. Here k is in the reciprocal axes of the conventional cell."]}, "run_times": {"this_calculation": ["VASP, rev-vdW-DF2 single point (12 atoms, 16 k-points, spin-polarised, light settings): 1.9 min on 16 vCPUs (AMD EPYC).", "The learned potential PET-OMat, finite-difference Hessian to precondition DFT's relaxation, 2 runs (12 atoms): 8 s each on 4 vCPUs (AMD EPYC).", "VASP, rev-vdW-DF2 relaxation, 2 runs (12 atoms): 2.9 min (60 k-points, 3 steps) and 7.3 min (16 k-points, 7 steps) on 16 vCPUs (AMD EPYC).", "VASP, rev-vdW-DF2 single point with band energies (12 atoms, 36 k-points, bands at 188 k-points): 14 min on 16 vCPUs (AMD EPYC).", "Together these used 6.9 vCPU-hours."]}}